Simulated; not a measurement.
{"material": "amorphous Sb₅₉Se₃₁Te₁₀", "family": "selector and phase-change alloys", "design": {"base": "Sb", "second": "Se", "second_percent": 31, "third": "Te", "third_percent": 10, "fourth": null, "fourth_percent": 0}, "nominal_atomic_percent": {"Sb": 59.0, "Se": 31.0, "Te": 10.0}, "method": "A learned potential (a NEP) cooled 6 melts of about 100 atoms (starting temperature 1200 K) at 0.7 to 2.1 K/ps, under 0.3 GPa, and another, PET-MAD, annealed them. r²SCAN+rVV10 then relaxed each glass's atoms and volume at 0 K. The melts were cooled under a load, which was chosen to bring six trial glasses near their measured densities. So fast a quench leaves more disorder than a real glass has, and the composition may really crystallise or unmix. The cells were relaxed in r²SCAN+rVV10 at one k-point, without spin, first by VASP and then more tightly by our DFT code, which moved a cell's atoms by up to 0.74 Å. The density, the neighbours, the spectrum and HSE06's levels are our DFT code's, of the cells as it left them. The moduli, the formation energy and any dielectric constant are VASP's, of the cells as VASP had left them. A cell counts as relaxed if no force is over 0.15 eV/Å. A learned potential proposes how the ions follow a strain or a field, and directions in which it slides are pinned. That can leave one cell's modulus a fifth too high. The moduli are Voigt's averages, an upper bound. Neighbours are counted within 0.4 Å of the sum of their covalent radii but not across four-membered rings, and their means are over the atoms. The mean bond length averages each kind of bond's median. The formation energy is from the elements' crystals and molecules, whose runs had their own cutoff and k-meshes, with no correction. The electrons' responses are plain r²SCAN's. The spectrum is our DFT code's, of independent electrons on a 2×2×2 mesh, with the empty bands raised by HSE06's shift. Tauc's line is fitted where α is 100,000 to 400,000 per cm. The index is at 1550 nm, from that spectrum alone. The index leaves out the defects' absorption, below the Tauc gap or under 0.25 eV in r²SCAN. A nearly gapless cell's index can be a fifth from the others'. In plain r²SCAN the mean gap of the cells is 0.47 eV at Γ, but 0.29 eV on the spectrum's mesh, so a gap at Γ can overstate a cell's band gap.", "check_against_measurements": {"summary": "Against measurements on chalcogenide films and glasses, this method's mean error, and its root-mean-square error in a change, were: density 3% low and 4% (32 cases, and 1 with no value); Young's modulus 14% low and 20% (32 cases); index 7% high and 11% (18 cases); dielectric constant κ 4% high and 24% (8 cases, and 2 with no value); Tauc gap 22% low and 29% (27 cases). Over amorphous materials of all sorts, they were 1% high and 2% for 50 bond lengths, and 1% high and 13% for 53 coordination numbers. Between like materials the Tauc gap did no better than predicting no change. There were too few cases to judge dielectric constant κ. No formation energy or thermal conductivity was compared. The check didn't have our DFT code's relaxation, spectra and levels, so the errors with those are untested.", "properties": {"density": {"bar": "met", "least_change_taken_as_resolved": "10%"}, "Young's modulus": {"bar": "missed, with an error in a change of 20%, against a bar of 13% and 44% for predicting no change", "least_change_taken_as_resolved": "22%"}, "refractive index": {"bar": "missed, with an error in a change of 11%, against a bar of 3.5% and 22% for predicting no change", "least_change_taken_as_resolved": "13%"}, "mean bond length": {"bar": "missed, with an error in a change of 2.7% among films, against a bar of 2% and 22% for predicting no change", "least_change_taken_as_resolved": "4%"}, "mean coordination number": {"bar": "missed, with an error in a change of 13% (15% among films), against a bar of 10% and 69% for predicting no change", "least_change_taken_as_resolved": "17%"}}, "failed": {"Tauc gap, between like materials": "an error in a change of 29%, against a bar of 9% and 24% for predicting no change"}}, "caution": "Some of these results are doubtful; see the notes after them.", "density_g_per_cm3": {"mean": 5.71, "standard_error": 0.013, "cells": 5}, "youngs_modulus_gpa": null, "refractive_index": null, "tauc_gap_ev": {"mean": 0.56, "standard_error": 0.062, "cells": 5}, "mean_coordination": {"mean": 2.741, "standard_error": 0.008, "cells": 5}, "mean_bond_length_angstrom": {"mean": 2.774, "standard_error": 0.004, "cells": 5}, "formation_energy_ev_per_atom": {"mean": -0.04, "standard_error": 0.004, "cells": 5}, "reuss_lower_bound_on_youngs_modulus_gpa": null, "neighbours": {"Sb": {"Sb": {"number": 1.66, "median_distance_angstrom": 2.908}, "Se": {"number": 1.126, "median_distance_angstrom": 2.644}, "Te": {"number": 0.371, "median_distance_angstrom": 2.872}}, "Se": {"Sb": {"number": 2.135, "median_distance_angstrom": 2.644}}, "Te": {"Sb": {"number": 2.18, "median_distance_angstrom": 2.872}}}, "spectrum": {"note": "Near and below the gap it includes the defect states that so fast a quench leaves. There one cell's transition can dominate, and so coarse a mesh can exaggerate it.", "photon_energy_ev": [0.1, 0.6, 1.1, 1.6, 2.1, 2.6, 3.1, 3.6], "epsilon_2": [0.0, 4.219, 9.24, 15.09, 18.667, 19.675, 18.845, 16.433]}, "each_cells_hse06_gap_between_levels_at_gamma_ev": [0.491, 0.554, 0.641, 0.798, 0.74], "hse06_shift_of_the_spectrum_ev": 0.237, "each_cells_refractive_index": [null, 4.755, null, 4.85, 4.704], "notes_on_the_results": {"why_null": "Values of refractive_index and each_cells_refractive_index that aren't known to be sound are left out. Values of youngs_modulus_gpa and reuss_lower_bound_on_youngs_modulus_gpa that aren't known to be sound are left out.", "remarks": ["2 of the 6 melts showed Bragg peaks at first, and ended amorphous only when cooled again, faster.", "1 of the 6 melts ended with crystallites or stacked layers, and is left out.", "Cell 1 gave no response to a field. As VASP had left it, its gap in r²SCAN is under 0.25 eV on the spectrum's finer mesh, which is too narrow for a finite field, and its response is left out.", "Cell 3 gave no response to a field. The electrons didn't reach self-consistency.", "Cell 4 gave no response to a field. As VASP had left it, its gap in r²SCAN is under 0.25 eV on the spectrum's finer mesh, which is too narrow for a finite field, and its response is left out.", "HSE06's highest filled and lowest empty levels at Γ may be a defect's.", "HSE06's shift is how much further apart it puts the six levels on each side of the gap, on average, than r²SCAN does.", "Tauc's line is fitted to the cells' mean r²SCAN spectrum of independent electrons, raised by HSE06's shift, where α is 100,000 to 400,000 cm⁻¹.", "The cells that have a spectrum have a mean density of 5.710 g/cm³."]}, "run_times": ["melt and quench on a learned NEP in LAMMPS, and an anneal on PET-MAD-S 1.6, 6 runs (99 to 101 atoms): 708 to 2,046 s each on 4 vCPUs (AMD EPYC, Intel Xeon).", "r²SCAN+rVV10 relaxation in our DFT code, 5 runs (99 to 101 atoms): 107 to 373 s each on 8 vCPUs (AMD EPYC, Intel Xeon).", "r²SCAN optical spectrum and HSE06 levels in our DFT code, 5 runs (99 to 101 atoms): 134 to 262 s each on 16 vCPUs (AMD EPYC, Intel Xeon)."]}